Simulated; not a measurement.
{"formula": "Sr2YAg5S6", "space_group": "C2/m", "property": "band gap", "method": {"name": "HSE06, without phonons or spin–orbit coupling, but for the values that name the coupling", "program": "dft", "known_error": "In our tests on 80 compounds of Cu or Ag, HSE06 missed the measured gap by 0.35 eV on average, and was usually too narrow."}, "notes": ["HSE06's band edges were sought on its k-mesh, at points where the ground state's bands lie at or near their edges, and where its own levels pointed to a narrower gap. So a place that symmetry doesn't fix is usually taken from those bands, and is only rough.", "Coordinates of k are in the reciprocal axes of the conventional cell."], "values": {"band_gap_eV": 2.29, "gap_type": "indirect, but nearly direct", "valence_top_at": "near k = (1, 0.09, −0.5)", "conduction_bottom_at": "zone-boundary point k = (1, 0, −0.5)", "least_direct_gap_eV": 2.3, "least_direct_gap_at": "zone-boundary point k = (1, 0, −0.5)", "band_gap_with_spin_orbit_eV": 2.28}, "structure": {"cell": {"a": 13.724, "b": 4.048, "c": 11.226, "beta": 96.6}, "sites": [["Ag", "2a", 0, 0, 0], ["Ag", "4i", 0.0122, 0, 0.2509], ["Ag", "4i", 0.3479, 0, 0.0415], ["Sr", "4i", 0.2568, 0, 0.6953], ["Y", "2d", 0, 0.5, 0.5], ["S", "4i", 0.1289, 0, 0.4504], ["S", "4i", 0.1579, 0, 0.1135], ["S", "4i", 0.3998, 0, 0.271]], "relaxed_in": "r²SCAN", "starting_structure": "a calculated one, made by putting other elements into a structure from the Materials Project or the Crystallography Open Database and relaxing it with the learned potential PET-OMat"}, "ground_state": {"method": "r²SCAN", "program": "dft", "energy_above_hull_meV_per_atom": 0, "band_gap_eV": 1.68, "magnetic_order": "none"}, "notes_on_the_results": {"notes": ["At their nearest, the two edges' k-points lie 0.14 Å⁻¹ apart.", "The gap with spin–orbit coupling is HSE06's, less the 0.01 eV that the coupling takes from the gap in r²SCAN on this structure."]}, "run_times": {"this_property": ["HSE06 single point with band energies (14 atoms, 36 k-points, bands at 4 k-points): 35 s on 16 vCPUs (AMD EPYC).", "r²SCAN+SOC single point with band energies (14 atoms, 36 k-points, with a search for the band edges over many further k-points): 17 s on 16 vCPUs (AMD EPYC).", "Together these used 14 vCPU-minutes.", "Of these, the runs added for a study of the band edges with spin–orbit coupling (methods run: r²SCAN+SOC) used 4.5 vCPU-minutes.", "A calculation may also rest on runs that weren't added for it."]}}